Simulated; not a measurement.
{"formula": "CsLiTlCl3", "space_group": "P2_1/m", "property": "electric field gradients and quadrupole couplings", "method": {"name": "r²SCAN+rVV10", "program": "dft", "known_error": "In our tests on 74 crystals, 83 quadrupole couplings of various elements lay typically 10% from the measured ones, and within 25% four times in five, though small ones can be far off."}, "notes": ["The gradients are for atoms at rest. Vzz is the tensor's principal value of largest size. A coupling is the size of eQVzz/h, for the isotope's tabulated quadrupole moment Q (Stone, IAEA, INDC(NDS)-0833, 2021). A site's number counts its element's sites in the structure's order.", "Spin–orbit coupling is left out, which can move the gradients at and beside Tl. In our tests it moved some heavy elements' by next to nothing, and Bi's in Bi₂Se₃ by over half.", "We haven't compared a gradient at Tl with measurement, so the known error doesn't cover it.", "The remaining notes are on the crystal's structure and ground state.", "Without spin–orbit coupling, the gap in r²SCAN+rVV10 of a halide of Tl or Pb is typically about 10% too narrow.", "With spin–orbit coupling a gap in r²SCAN+rVV10 is usually too narrow, so it needn't be nearer the real one than the gap without."], "structure": {"cell": {"a": 9.599, "b": 4.249, "c": 10.018, "beta": 98.19}, "sites": [["Cs", "2e", 0.1976, 0.25, 0.1578], ["Li", "2e", 0.596, 0.25, 0.0898], ["Tl", "2e", 0.178, 0.25, 0.6326], ["Cl", "2e", 0.5035, 0.25, 0.8548], ["Cl", "2e", 0.8377, 0.25, 0.1219], ["Cl", "2e", 0.868, 0.25, 0.5963]], "relaxed_in": "r²SCAN+rVV10", "starting_structure": "a calculated one from the Alexandria database"}, "values": {"sites": {"Cs": {"Vzz_1e21_V_per_m2": -5.38, "asymmetry": 0.24, "isotope": "133Cs", "quadrupole_coupling_size_MHz": 0.446, "highest_NQR_line_MHz": 0.095}, "Li": {"Vzz_1e21_V_per_m2": 0.075, "asymmetry": 0.75, "isotope": "7Li", "quadrupole_coupling_size_MHz": 0.073, "highest_NQR_line_MHz": 0.04}, "Tl": {"Vzz_1e21_V_per_m2": -5.9, "asymmetry": 0.44}, "Cl1": {"Vzz_1e21_V_per_m2": 2.51, "asymmetry": 0.34, "Vzz_axis": "along b", "isotope": "35Cl", "quadrupole_coupling_size_MHz": 4.96, "highest_NQR_line_MHz": 2.53}, "Cl2": {"Vzz_1e21_V_per_m2": -1.5, "asymmetry": 0.53, "Vzz_axis": "along b", "isotope": "35Cl", "quadrupole_coupling_size_MHz": 2.95, "highest_NQR_line_MHz": 1.55}, "Cl3": {"Vzz_1e21_V_per_m2": 1.46, "asymmetry": 0.72, "Vzz_axis": "at 15° to its shortest bond (to Tl)", "isotope": "35Cl", "quadrupole_coupling_size_MHz": 2.89, "highest_NQR_line_MHz": 1.56}}}, "ground_state": {"method": "r²SCAN+rVV10", "program": "dft", "energy_above_hull_meV_per_atom": 53, "magnetic_order": "none"}, "notes_on_the_results": {"notes": ["By Löwdin's projections, Cl1's p orbital along the axis of Vzz holds 1.88 electrons, and the two across it 1.90 each on average; Cl2's p orbital along the axis of Vzz holds 1.86 electrons, and the two across it 1.85 each on average; Cl3's p orbital along the axis of Vzz holds 1.81 electrons, and the two across it 1.82 each on average. These counts move charge from anions to cations, so they compare only between sites with like neighbours, and to about 0.03 electron. In our tests an imbalance of under 0.2 electron followed the gradient poorly."]}, "run_times": {"this_property": ["r²SCAN+rVV10 single point with electric field gradients (12 atoms, 100 k-points): 10 s on 16 vCPUs (Intel Xeon).", "r²SCAN+rVV10 single point (12 atoms, 100 k-points): 16 s on 16 vCPUs (Intel Xeon).", "Together these used 6.9 vCPU-minutes."]}}